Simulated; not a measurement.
{"formula": "CaAuZn4", "space_group": "Cmcm", "property": "orbital make-up of the electronic states", "method": {"name": "r²SCAN, with Löwdin's projections of the states", "program": "our DFT code", "known_error": "In our tests on 61 crystals, our DFT code and VASP agreed within 0.05 eV on a centre and 1 point on a share nine times in ten, but another choice of orbitals often changes a share by 10 to 60% of itself, and typically moves a centre by 0.1 eV, or by 0.3 for an early metal's d and 0.7 for a metal's p."}, "notes": ["Our DFT code projects the states on free atoms' orbitals, made orthogonal by Löwdin's method, and our own script averages over energy, so counts and shares are approximate.", "A shell's centre is the mean energy of the middle 80% of its filled states, over all its element's atoms, and its marks are the means around their 10% and 90% points. Its count includes its share of the bonds, so a formally empty shell has one too.", "In our tests against measurement (in arXiv:1505.05245 and arXiv:2007.11150), r²SCAN put the d states of Zn and Cd 1.6 to 3.2 eV too high.", "Energies are from the Fermi level, and states are counted down to −12 eV, or −17 for Zn 3d. A shell may have gaps between its marks, so its centre is a mean and needn't be a level. Weight in a distant band can pull a mark far out, and the centre too.", "Densities of states are of both spins, and are converged to about 5%, except beside narrow peaks and in dips. Those at the Fermi level are averaged over about 0.1 eV, so beside a steep edge they take in its tail.", "The empty d shell of Ca is projected on for the shares, and not for the counts.", "The d shell of Ca is wide enough to take in part of the neighbours' states, so its weight at the Fermi level can be too high.", "These states are calculated without spin–orbit coupling, which would split Au 5d."], "caution": "Some of these results are doubtful; see the notes after them.", "structure": {"cell": {"a": 4.228, "b": 15.743, "c": 6.615}, "sites": [["Ca", "4c", 0, 0.3769, 0.25], ["Au", "4c", 0, 0.7331, 0.25], ["Zn", "4a", 0, 0, 0], ["Zn", "4c", 0, 0.5674, 0.25], ["Zn", "8f", 0, 0.1648, 0.0598]], "relaxed_in": "r²SCAN", "starting_structure": "a calculated one from the Alexandria database"}, "values": {"filled_shells": {"Au 5d": {"electrons_per_atom": 9.8, "centre_eV": -5.13, "lower_mark_eV": -6.9, "upper_mark_eV": -4.1}, "Zn 3d": {"electrons_per_atom": 10.0, "centre_eV": -7.46, "lower_mark_eV": -8.0, "upper_mark_eV": -6.9}}, "states_at_the_fermi_level_per_eV_per_atom": 0.44, "mean_states_per_eV_per_atom_in_ranges_from_the_fermi_level": {"−1.5 to 0 eV": 0.35, "−0.3 to 0 eV": 0.42, "0 to 0.3 eV": 0.46, "0 to 1.5 eV": 0.35}, "shares_at_the_fermi_level_percent": {"Ca 3d": 27, "Au 5d": 2, "Zn 3d": 1, "the rest": 70}, "states_at_the_fermi_level_per_eV_per_atom_of_its_element": {"Ca 3d": 0.71, "Au 5d": 0.055, "Zn 3d": 0.006}}, "ground_state": {"method": "r²SCAN", "program": "our DFT code", "energy_above_hull_meV_per_atom": 122, "magnetic_order": "none"}, "notes_on_the_results": {"notes": ["Within 1.5 eV of the Fermi level the density of states, per eV and atom and averaged over about 0.1 eV, is highest (0.50) at +0.30 eV. It stays above half of that from −1.88 to +1.48 eV, which reaches beyond those 1.5 eV. Within 1.5 eV of the Fermi level it is lowest (0.25) at the upper end of that range.", "The rest of the states lies in shells that aren't named, such as most elements' outer s, or in no orbital, as between the atoms. At the Fermi level it is so large that the named shells are a poor description. Most metals' empty p shells aren't projected on, so their neighbours' counts and shares take in part of that weight."]}, "run_times": {"this_property": ["Our DFT code, r²SCAN single point with density of states, 2 runs (12 atoms, 486 k-points, 2,560-point k-mesh for the density of states): 58 to 83 s each on 16 vCPUs (Intel Xeon).", "Of these, the runs added for the analysis of the shells (methods run: r²SCAN) used 22 vCPU-minutes.", "Of these, the runs added for the analysis of the Fermi level (methods run: r²SCAN) used 15 vCPU-minutes.", "A calculation may also rest on runs that weren't added for it."]}}